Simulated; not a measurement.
{"material": "YAs on 6H-SiC(0001)", "family": "contacts to silicon carbide", "design": {"semiconductor": "6H-SiC", "face": "(0001)", "contact": "YAs"}, "name": "YAs on 6H-SiC(0001)", "semiconductor": "6H-SiC", "semiconductor_face": "(0001)", "contact": "YAs", "contact_structure": "rock salt", "contact_space_group": "Fm-3m", "spin": "none, so any magnetic order is left out", "terminating_element": null, "segregated_element": null, "method": "Periodic cells of alternating semiconductor and contact, each with two interfaces and its own orientation of the contact, which takes the strain. The learned potential PET-MAD chose each cell's endings and arrangement. Our DFT code then relaxed all but the semiconductor's middle in r²SCAN (PAW, 480 eV). A barrier joins r²SCAN's Fermi level to the bulk's HSE06 band edges through the electrostatic potential in that middle, with spin–orbit coupling in the valence edge. It is the named face's, and the interface energy is the mean of that face's and the opposite one's. The interface energy is against the bulk semiconductor and the strained contact, whose strain energy is the learned potential's, at the chemical potentials given, which are in the middle of any range that is left free, and against the pure element for any added atoms. That with no reservoir has each cell at the potentials that favour it least, of those that the two crystals allow. A relaxation has settled once its forces are under 0.12 eV/Å and the next step promises under 0.03 eV, or once they are under 0.35 eV/Å and two steps have gained under 0.03 eV.", "check_against_measurements": {"summary": "This method failed its comparison with measurements on such contacts. Against 8 published barriers of cleanly laid or reacted contacts on bare 6H-SiC, it was 0.39 eV off (root mean square), and 0.18 eV too high on average. Seven more, on oxygen-covered 3C-SiC, were 0.71 eV too low. Over all 15, the difference between two contacts was 0.51 eV off, which is worse than the 0.41 eV of predicting none, and had the right sign in only 12 of 23 pairs that differ by 0.2 eV or more. Most compounds, and interface energies, are unchecked. The calculated gaps are 0.11 to 0.14 eV under the measured ones in Hara's thesis (Kyoto University). So these values are this method's, and aren't known to be a real contact's.", "properties": {}}, "notes": ["with one cell, the barrier is that of the arrangement found, and another search could give a different one", "on this polar face the barrier is rough, as the potential's slope in the semiconductor's middle is followed in a straight line to the face", "arsenic's chemical potential is against its layers as r²SCAN relaxed them, which lie much further apart than in grey arsenic", "every interface is clean and at 0 K; the search lets the outer 3 to 4 Å of each crystal mix, which for a reactive metal can take up most or all of the contact, as that may be only 11 Å thick", "the search is short and can miss the lowest arrangement, and the barriers have no image lowering or band bending", "the k-mesh is shifted to leave out the zone's centre, so states at a band's very edge aren't sampled; a negative barrier means that the Fermi level lies in the band, and its size is rough", "VASP supplied the band edges' small steps from the k-mesh to the true extrema, and the spin–orbit shift", "the search could add or remove outer atoms, so the element that meets the contact needn't be the one that usually ends this face"], "electron_barrier_eV": 1.43, "hole_barrier_eV": 1.48, "hse06_band_gap_eV": 2.91, "interface_energy_J_per_m2": 2.02, "interface_energy_with_no_reservoir_J_per_m2": 3.04, "values_are": "means over the cells", "cells_without_a_result": 0, "barrier_standard_error_eV": 0.27, "barrier_standard_error_is": "from the 0.27 eV by which such a contact's cells usually scatter", "chemical_potentials_against_the_elements_eV": {"Si": -0.36, "C": -0.36, "Y": -1.83, "As": -1.83}, "cells": [{"contact_face": "(111)", "contact_strains_percent": [-1.2, -1.2], "area_angstrom2": 57.4, "formula": "C63As16Si63Y20", "electron_barrier_eV": 1.43, "hole_barrier_eV": 1.48, "interface_energy_J_per_m2": 2.02, "rough_electron_barrier_at_the_opposite_face_eV": 2.57, "k_mesh": [4, 4, 1], "largest_force_eV_per_angstrom": 0.119, "relaxation_settled": true, "thickest_mixed_layer_angstrom": 0.0, "contact_atoms": 36, "contact_atoms_over_3.6_angstrom_from_the_semiconductors": 28, "structure_from_the_learned_potential": {"lattice_angstrom": [[-1.538, 7.993, 0.0], [-6.153, -5.329, 0.0], [-1.525, -4.436, 38.853]], "species": ["As", "As", "As", "As", "Y", "Y", "Y", "Y", "C", "C", "C", "C", "C", "C", "C", "Si", "Si", "Si", "Si", "Si", "Si", "Si", "C", "C", "C", "C", "C", "C", "C", "Si", "Si", "Si", "Si", "Si", "Si", "Si", "C", "C", "C", "C", "C", "C", "C", "Si", "Si", "Si", "Si", "Si", "Si", "Si", "C", "C", "C", "C", "C", "C", "C", "Si", "Si", "Si", "Si", "Si", "Si", "Si", "C", "C", "C", "C", "C", "C", "C", "Si", "Si", "Si", "Si", "Si", "Si", "Si", "C", "C", "C", "C", "C", "C", "C", "Si", "Si", "Si", "Si", "Si", "Si", "Si", "C", "C", "C", "C", "C", "C", "C", "Si", "Si", "Si", "Si", "Si", "Si", "Si", "C", "C", "C", "C", "C", "C", "C", "Si", "Si", "Si", "Si", "Si", "Si", "Si", "C", "C", "C", "C", "C", "C", "C", "Si", "Si", "Si", "Si", "Si", "Si", "Si", "Y", "Y", "Y", "Y", "As", "As", "As", "As", "Y", "Y", "Y", "Y", "As", "As", "As", "As", "Y", "Y", "Y", "Y", "As", "As", "As", "As", "Y", "Y", "Y", "Y"], "cartesian_positions_angstrom": [[-1.54, 6.227, -14.164], [-0.772, 2.346, -14.028], [-4.72, 3.506, -14.029], [-3.748, -0.496, -14.028], [-3.084, 1.788, -12.443], [-3.592, 5.468, -12.279], [-5.79, -4.941, -12.277], [-6.015, -0.501, -12.274], [-1.54, 6.216, -10.52], [-3.102, 3.547, -10.456], [-1.532, 0.909, -10.455], [-4.602, 0.87, -10.455], [-6.139, -1.756, -10.331], [-3.068, -1.802, -10.33], [-6.181, 3.555, -10.33], [-1.537, -0.866, -9.81], [-1.563, 4.429, -9.811], [-6.136, 1.762, -9.812], [-4.652, 4.405, -9.757], [-4.57, -0.903, -9.757], [-6.167, -3.506, -9.757], [-3.079, 1.774, -9.735], [-1.525, -0.882, -7.886], [-1.554, 4.45, -7.887], [-6.157, 1.759, -7.887], [-3.078, 1.776, -7.854], [-4.61, -0.882, -7.849], [-4.614, 4.431, -7.85], [-6.163, -3.551, -7.849], [-6.16, -0.006, -7.253], [-3.081, 5.334, -7.252], [-7.687, 2.662, -7.252], [-1.539, 2.677, -7.241], [-4.629, 2.658, -7.241], [-3.067, -0.008, -7.24], [-4.617, -2.665, -7.238], [-4.616, -2.665, -5.339], [-6.157, -0.002, -5.346], [-3.073, 0.0, -5.341], [-4.619, 2.659, -5.342], [0.001, -0.001, -5.346], [-1.543, 2.669, -5.342], [-3.078, 5.331, -5.346], [-6.155, -3.553, -4.726], [-1.541, 4.444, -4.725], [-4.616, -0.888, -4.726], [-6.156, 1.773, -4.725], [-1.536, -0.889, -4.725], [-3.078, 1.776, -4.724], [-4.616, 4.44, -4.726], [-6.153, -3.553, -2.831], [-1.538, 4.441, -2.831], [-4.615, -0.888, -2.831], [-6.153, 1.776, -2.831], [-1.538, -0.888, -2.831], [-3.077, 1.776, -2.831], [-4.615, 4.441, -2.831], [-1.538, 0.888, -2.204], [-3.077, 3.553, -2.204], [-6.153, -1.776, -2.204], [-1.538, 6.217, -2.204], [-3.077, -1.776, -2.204], [-4.615, 0.888, -2.204], [-6.153, 3.553, -2.204], [-1.538, 0.888, -0.317], [-3.077, 3.553, -0.317], [-6.153, -1.776, -0.317], [-1.538, 6.217, -0.317], [-3.077, -1.776, -0.317], [-4.615, 0.888, -0.317], [-6.153, 3.553, -0.317], [-4.615, -2.664, 0.314], [-6.153, 0.0, 0.314], [-3.077, 0.0, 0.314], [-4.615, 2.664, 0.314], [0.0, 0.0, 0.314], [-1.538, 2.664, 0.314], [-3.077, 5.329, 0.314], [-4.615, -2.664, 2.206], [-6.153, 0.0, 2.206], [-3.077, 0.0, 2.206], [-4.615, 2.664, 2.206], [0.0, 0.0, 2.206], [-1.538, 2.664, 2.206], [-3.077, 5.329, 2.206], [-1.538, 0.888, 2.831], [-3.077, 3.553, 2.831], [-6.153, -1.776, 2.831], [-1.538, 6.217, 2.831], [-3.077, -1.776, 2.831], [-4.615, 0.888, 2.831], [-6.153, 3.553, 2.831], [-1.543, 0.888, 4.721], [-3.073, 3.549, 4.721], [-6.152, -1.775, 4.72], [-1.538, 6.218, 4.726], [-3.077, -1.776, 4.72], [-4.613, 0.893, 4.721], [-6.154, 3.554, 4.72], [-6.16, -3.553, 5.343], [-1.537, 4.438, 5.35], [-4.613, -0.882, 5.344], [-6.151, 1.78, 5.349], [-1.542, -0.887, 5.35], [-3.077, 1.777, 5.359], [-4.611, 4.437, 5.343], [-4.606, 4.436, 7.228], [-6.163, -3.556, 7.228], [-4.614, -0.876, 7.23], [-1.537, 4.435, 7.239], [-6.147, 1.782, 7.239], [-1.545, -0.884, 7.24], [-3.076, 1.777, 7.264], [-4.615, -2.663, 7.814], [-7.691, 2.658, 7.863], [-3.07, 5.334, 7.862], [-6.16, 0.005, 7.863], [-4.614, 2.67, 7.89], [-1.534, 2.664, 7.891], [-3.081, -0.0, 7.892], [-4.619, -2.664, 9.669], [-3.067, 5.35, 9.749], [-7.682, 2.643, 9.752], [-6.181, 0.001, 9.752], [-4.611, 2.682, 9.818], [-1.527, 2.652, 9.819], [-3.096, -0.006, 9.823], [-4.627, 4.518, 10.363], [-4.682, -0.935, 10.367], [-6.084, -3.584, 10.367], [-6.152, 1.762, 10.459], [-1.526, -0.88, 10.46], [-1.558, 4.447, 10.459], [-3.077, 1.777, 10.485], [-3.635, -0.379, 12.968], [-0.904, 2.396, 12.972], [-4.667, 3.367, 12.975], [-1.534, 6.234, 13.051], [-3.851, 5.707, 14.605], [-6.98, 3.172, 14.607], [-6.071, -0.84, 14.607], [-3.068, 1.79, 14.724], [-2.29, 4.017, 16.35], [-5.386, 1.351, 16.351], [-1.529, 0.002, 16.351], [-4.608, -2.651, 16.318], [-1.53, 6.232, 18.024], [-4.606, 3.572, 18.018], [-0.758, 2.232, 18.018], [-3.842, -0.431, 18.018], [-3.068, 1.79, 19.724], [-6.145, -0.872, 19.719], [-3.834, 5.786, 19.719], [-6.915, 3.12, 19.718], [-2.288, 4.014, 21.413], [-5.383, 1.353, 21.412], [-1.531, 0.004, 21.413], [-4.605, -2.65, 21.395], [-3.859, -0.441, 23.091], [-0.738, 2.219, 23.09], [-4.602, 3.592, 23.091], [-1.529, 6.231, 23.138]]}, "structure_relaxed_in_r2scan": {"lattice_angstrom": [[-1.538, 7.993, 0.0], [-6.153, -5.329, 0.0], [-1.527, -4.427, 38.833]], "species": ["As", "As", "As", "As", "Y", "Y", "Y", "Y", "C", "C", "C", "C", "C", "C", "C", "Si", "Si", "Si", "Si", "Si", "Si", "Si", "C", "C", "C", "C", "C", "C", "C", "Si", "Si", "Si", "Si", "Si", "Si", "Si", "C", "C", "C", "C", "C", "C", "C", "Si", "Si", "Si", "Si", "Si", "Si", "Si", "C", "C", "C", "C", "C", "C", "C", "Si", "Si", "Si", "Si", "Si", "Si", "Si", "C", "C", "C", "C", "C", "C", "C", "Si", "Si", "Si", "Si", "Si", "Si", "Si", "C", "C", "C", "C", "C", "C", "C", "Si", "Si", "Si", "Si", "Si", "Si", "Si", "C", "C", "C", "C", "C", "C", "C", "Si", "Si", "Si", "Si", "Si", "Si", "Si", "C", "C", "C", "C", "C", "C", "C", "Si", "Si", "Si", "Si", "Si", "Si", "Si", "C", "C", "C", "C", "C", "C", "C", "Si", "Si", "Si", "Si", "Si", "Si", "Si", "Y", "Y", "Y", "Y", "As", "As", "As", "As", "Y", "Y", "Y", "Y", "As", "As", "As", "As", "Y", "Y", "Y", "Y", "As", "As", "As", "As", "Y", "Y", "Y", "Y"], "cartesian_positions_angstrom": [[-1.542, 6.222, -14.166], [-0.778, 2.332, -14.025], [-4.716, 3.496, -14.019], [-3.752, -0.493, -14.024], [-3.079, 1.777, -12.412], [-3.565, 5.437, -12.239], [-5.811, -4.95, -12.25], [-5.999, -0.483, -12.248], [-1.54, 6.217, -10.525], [-3.101, 3.547, -10.462], [-1.534, 0.912, -10.462], [-4.599, 0.871, -10.462], [-6.144, -1.762, -10.325], [-3.074, -1.791, -10.326], [-6.171, 3.555, -10.323], [-1.54, -0.856, -9.803], [-1.566, 4.427, -9.802], [-6.13, 1.76, -9.804], [-4.649, 4.41, -9.747], [-4.574, -0.901, -9.748], [-6.168, -3.505, -9.752], [-3.08, 1.779, -9.727], [-1.525, -0.884, -7.884], [-1.55, 4.45, -7.883], [-6.155, 1.762, -7.883], [-3.077, 1.776, -7.856], [-4.61, -0.882, -7.848], [-4.612, 4.433, -7.849], [-6.162, -3.552, -7.851], [-6.158, -0.005, -7.249], [-3.078, 5.334, -7.248], [-7.686, 2.663, -7.25], [-1.538, 2.676, -7.241], [-4.625, 2.66, -7.24], [-3.068, -0.006, -7.24], [-4.616, -2.664, -7.24], [-4.615, -2.665, -5.341], [-6.156, -0.002, -5.344], [-3.071, 0.0, -5.342], [-4.617, 2.659, -5.342], [0.003, -0.002, -5.346], [-1.54, 2.668, -5.343], [-3.076, 5.332, -5.344], [-6.153, -3.553, -4.726], [-1.54, 4.443, -4.723], [-4.615, -0.888, -4.726], [-6.155, 1.773, -4.723], [-1.535, -0.888, -4.723], [-3.076, 1.776, -4.724], [-4.615, 4.44, -4.725], [-6.153, -3.553, -2.831], [-1.538, 4.441, -2.831], [-4.615, -0.888, -2.831], [-6.153, 1.776, -2.831], [-1.538, -0.888, -2.831], [-3.077, 1.776, -2.831], [-4.615, 4.441, -2.831], [-1.538, 0.888, -2.204], [-3.077, 3.553, -2.204], [-6.153, -1.776, -2.204], [-1.538, 6.217, -2.204], [-3.077, -1.776, -2.204], [-4.615, 0.888, -2.204], [-6.153, 3.553, -2.204], [-1.538, 0.888, -0.317], [-3.077, 3.553, -0.317], [-6.153, -1.776, -0.317], [-1.538, 6.217, -0.317], [-3.077, -1.776, -0.317], [-4.615, 0.888, -0.317], [-6.153, 3.553, -0.317], [-4.615, -2.664, 0.314], [-6.153, 0.0, 0.314], [-3.077, 0.0, 0.314], [-4.615, 2.664, 0.314], [0.0, 0.0, 0.314], [-1.538, 2.664, 0.314], [-3.077, 5.329, 0.314], [-4.615, -2.664, 2.206], [-6.153, 0.0, 2.206], [-3.077, 0.0, 2.206], [-4.615, 2.664, 2.206], [0.0, 0.0, 2.206], [-1.538, 2.664, 2.206], [-3.077, 5.329, 2.206], [-1.538, 0.888, 2.831], [-3.077, 3.553, 2.831], [-6.153, -1.776, 2.831], [-1.538, 6.217, 2.831], [-3.077, -1.776, 2.831], [-4.615, 0.888, 2.831], [-6.153, 3.553, 2.831], [-1.543, 0.889, 4.727], [-3.073, 3.548, 4.727], [-6.152, -1.774, 4.723], [-1.538, 6.217, 4.734], [-3.076, -1.777, 4.723], [-4.612, 0.894, 4.727], [-6.154, 3.554, 4.723], [-6.158, -3.553, 5.341], [-1.536, 4.436, 5.352], [-4.612, -0.882, 5.341], [-6.15, 1.781, 5.351], [-1.543, -0.886, 5.351], [-3.076, 1.776, 5.364], [-4.61, 4.437, 5.341], [-4.604, 4.437, 7.229], [-6.16, -3.557, 7.23], [-4.614, -0.877, 7.229], [-1.535, 4.432, 7.251], [-6.144, 1.782, 7.249], [-1.545, -0.884, 7.249], [-3.074, 1.777, 7.29], [-4.613, -2.663, 7.807], [-7.69, 2.657, 7.866], [-3.068, 5.334, 7.868], [-6.158, 0.005, 7.867], [-4.615, 2.677, 7.897], [-1.524, 2.66, 7.9], [-3.084, -0.007, 7.898], [-4.611, -2.663, 9.66], [-3.061, 5.353, 9.754], [-7.677, 2.642, 9.753], [-6.178, 0.002, 9.753], [-4.609, 2.694, 9.841], [-1.512, 2.646, 9.853], [-3.103, -0.009, 9.848], [-4.618, 4.542, 10.368], [-4.702, -0.944, 10.365], [-6.053, -3.601, 10.366], [-6.148, 1.759, 10.472], [-1.522, -0.874, 10.469], [-1.554, 4.452, 10.473], [-3.077, 1.779, 10.471], [-3.543, -0.387, 12.866], [-0.968, 2.474, 12.856], [-4.732, 3.272, 12.869], [-1.537, 6.225, 12.975], [-3.85, 5.689, 14.55], [-7.005, 3.176, 14.545], [-6.061, -0.833, 14.543], [-3.068, 1.786, 14.673], [-2.284, 4.015, 16.331], [-5.398, 1.357, 16.328], [-1.535, -0.011, 16.332], [-4.613, -2.652, 16.299], [-1.531, 6.229, 17.988], [-4.608, 3.572, 17.98], [-0.76, 2.229, 17.983], [-3.847, -0.43, 17.979], [-3.07, 1.789, 19.715], [-6.148, -0.875, 19.714], [-3.839, 5.785, 19.714], [-6.918, 3.121, 19.714], [-2.29, 4.016, 21.382], [-5.386, 1.354, 21.381], [-1.535, 0.004, 21.382], [-4.608, -2.649, 21.364], [-3.863, -0.438, 23.095], [-0.742, 2.216, 23.095], [-4.605, 3.591, 23.091], [-1.528, 6.23, 23.15]]}}], "notes_on_the_results": {"notes": ["the search could add or remove atoms at the chemical potentials given, as if from a reservoir, and the interface energy includes what that gained; had the two crystals been their only source, with pure elements left over, the same cells would give 3.04 J/m², or less if those elements reacted in turn"]}, "run_times": ["structure search with the learned potential PET-MAD (162 atoms): 752 s on 16 vCPUs (AMD EPYC).", "r²SCAN relaxation in our DFT code (162 atoms): 174 s on 16 vCPUs (Intel Xeon).", "r²SCAN single point in our DFT code (162 atoms): 444 s on 16 vCPUs (Intel Xeon)."]}